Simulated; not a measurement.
{"formula": "CaMoO4", "space_group": "I4_1/amd", "property": "surface energy and band edges", "of": {"face": "(1 0 1)", "termination": "O, with Mo at 1.74 Å, O at 1.85 Å and 2 O at 2.55 Å beneath it as cut"}, "method": {"name": "r²SCAN on a slab, with HSE06 for the band edges that are marked so", "program": "dft", "known_error": "In our tests on ten faces, ionisation energies were on average 0.4 eV off in HSE06 and 0.8 in r²SCAN, and up to 1.1 and 1.7 too low (MgO), and seven faces' affinities 0.3 and 0.4 eV off on average, and up to 0.9 and 1.2; the surface energy is untested."}, "notes": ["The band edges are the crystal's own, and leave out the face's states in the gap.", "The cut isn't flat, but goes round some atoms.", "The cut breaks 16.5 Ca–O (2.36 to 2.61 Å) bonds per nm², for the two new faces together.", "The slab is bare and stoichiometric. A learned potential (PET-OMat) chose its cut and starting positions, from which r²SCAN relaxed it, with its middle held. A reconstruction may have been missed.", "The remaining notes are on the crystal's structure and ground state.", "In a wide-gap oxide of Ti, V, Nb, Ta, Mo or W, the gap in r²SCAN is typically 0 to 15% below the measured edge of absorption, by our tests."], "caution": "The crystal's structure or ground state is in some doubt; see the notes after the results.", "structure": {"origin_choice": 2, "cell": {"a": 7.358, "c": 6.599}, "sites": [["Ca", "4a", 0, 0.75, 0.125], ["Mo", "4b", 0, 0.25, 0.375], ["O", "16h", 0, 0.0615, 0.2095]], "relaxed_in": "r²SCAN", "starting_structure": "a guess, made by putting other elements into another crystal's structure, and relaxing or resizing it with learned potentials", "slab": {"atoms": 60, "thickness_A": 24.6, "surface_cell": {"a": 6.16, "b": 6.16, "gamma": 106.7}}}, "values": {"surface_energy_J_per_m2": 0.66, "ionisation_energy_eV": 9.58, "electron_affinity_eV": 5.38, "ionisation_energy_hse06_eV": 10.37, "electron_affinity_hse06_eV": 5.08, "gap_at_face_eV": 3.29, "filled_surface_states_above_valence_top_eV": 0.92, "tensile_surface_stress_averaged_over_directions_N_per_m": 0.3, "outer_atoms_move_out_from_slab_middle_A": {"O": -0.08}}, "ground_state": {"method": "r²SCAN", "program": "dft", "energy_above_hull_meV_per_atom": 43, "magnetic_order": "none"}, "notes_on_the_results": {"notes": ["Another cut of this face gives 0.54 J/m².", "The remaining notes are on the crystal's structure and ground state.", "The crystal lies 43 meV per atom above another structure of this formula, a measured one (COD 1570754) in space group I4_1/a."]}, "run_times": {"this_property": ["The learned potential PET-OMat, first guess at the structure, which DFT may not use (12 atoms): 8 s on 4 vCPUs (AMD EPYC).", "The learned potential PET-OMat, screening and relaxations of candidate slabs, 3 runs (at most 128 atoms): from 74 s (1 face) to 10 min (13 faces) on 16 vCPUs (AMD EPYC), summing to 13 min.", "r²SCAN relaxation in a fixed cell, 8 runs (9 k-points, cell with vacuum): from 13 s (24 atoms, 6 steps) to 28 s (60 atoms, 6 steps) on 16 vCPUs (AMD EPYC), summing to 2.3 min.", "r²SCAN single point, 9 runs: from 10 s (12 atoms, 80 k-points) to 28 s (36 atoms, 12 k-points, cell with vacuum) on 4 vCPUs (AMD EPYC), summing to 2.6 min.", "r²SCAN single point, 6 runs (cell with vacuum): from 14 s (36 atoms, 16 k-points) to 30 s (60 atoms, 16 k-points) on 16 vCPUs (AMD EPYC), summing to 1.9 min.", "r²SCAN single point with band energies, 4 runs (cell with vacuum): from 31 s (60 atoms, 12 k-points, bands at 16 k-points) to 52 s (60 atoms, 16 k-points, bands at 13 k-points) on 16 vCPUs (AMD EPYC), summing to 2.6 min.", "r²SCAN single point with band energies, 2 runs (12 atoms, bands at 1 k-point): 6 s (3×3×3 k-mesh) and 6 s (45 k-points) on 4 vCPUs (AMD EPYC).", "HSE06 single point, 5 runs: from 7 s (12 atoms, 3×3×3 k-mesh) to 30 s (36 atoms, 4 k-points, cell with vacuum) on 16 vCPUs (AMD EPYC), summing to 1.8 min.", "Together these used 6.1 vCPU-hours.", "These runs were for 4 cuts of its faces together."]}}